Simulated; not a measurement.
{"title": "HCl breaking the Ge–Ge chain bond of (*Ge)(*GeH)₂GeCl, on Ge(110), with one H on each top Ge atom", "sort": "cleavage of a chain bond", "process": "chemical etching, by neutral molecules or atoms in a vacuum, with no ions, light or solvent", "equation": "(*Ge)(*GeH)₂GeCl + HCl(g) → (*Ge)(*GeH)GeCl₂ + *GeH₂", "notation": "A star marks an atom that is bound to the rest of the solid, a dot a dangling bond, and (g) one molecule or atom in the gas.", "surface": "Ge(110), with one H on each top Ge atom. On the reacting Ge atom, Cl took the place of H.", "molecules": ["HCl, hydrogen chloride"], "series": [{"series": "A molecule breaks one of a surface atom's bonds (the proton's relay: none; the surface: Ge(110), with one H on each top Ge atom; the site: 1; the bond: to *GeH (a chain bond); the atom's end groups: Cl; the atom's bonds to the solid: 3)", "what_changes": "the etchant", "here": "HCl"}, {"series": "A molecule breaks one of a surface atom's bonds (the etchant: HCl; the proton's relay: none; the surface: Ge(110), with one H on each top Ge atom; the site: 1; the atom's end groups: Cl; the atom's bonds to the solid: 3; the kind of bond: one to the solid)", "what_changes": "the bond", "here": "to *GeH (a chain bond)"}, {"series": "A molecule breaks one of a surface atom's bonds (the etchant: HCl; the proton's relay: none; the surface: Ge(110), with one H on each top Ge atom; the site: 1; the bond: to *GeH (a chain bond); the atom's bonds to the solid: 3)", "what_changes": "the atom's end groups", "here": "Cl"}, {"series": "A molecule breaks one of a surface atom's bonds (the etchant: HCl; the proton's relay: none; the atom's end groups: Cl; the atom's bonds to the solid: 3; the kind of bond: one to the solid)", "what_changes": "the surface and its site, and where an atom has unlike bonds the one that breaks", "here": "Ge(110), with one H on each top Ge atom; site 1; (*Ge)(*GeH)₂GeCl; bond to *GeH (a chain bond)"}, {"series": "A molecule breaks one of a surface atom's bonds (the etchant: HCl; the proton's relay: none; the surface: Ge(110), with one H on each top Ge atom; the site: 1; the atom's end groups at first: Cl; the kind of bond: one to the solid; the earlier steps' gas: HCl)", "what_changes": "the number of earlier steps on that atom, and where an atom has unlike bonds the one that breaks", "here": "0, (*Ge)(*GeH)₂GeCl, bond to *GeH (a chain bond)"}, {"series": "A molecule breaks one of a surface atom's bonds (the etchant: HX; the proton's relay: none; the surface: Ge(110), with one H on each top Ge atom; the site: 1; the bond: to *GeH (a chain bond); the atom's end groups: X; the atom's bonds to the solid: 3)", "what_changes": "the halogen X", "here": "Cl"}], "method": {"slab": "The slab was cut from the bulk crystal, with 5 atomic layers and an H-capped back. The lowest layer and its H are held. For this record DFT relaxed all but the 24 held atoms of the slab's 84 (Ge₆₀H₂₃Cl), in a periodic cell of 12.00 by 11.31 Å at 90° (1.36 nm²) that is 25 Å high. The cell's sides and the held atoms' places were set beforehand, with our DFT code, another plane-wave PAW code.", "dft": "Plane-wave PAW DFT in VASP 6.6.1, with a cutoff of 500 eV, a 2×2 mesh of k-points shifted from Γ by 0.5 and 0.5 of a step, Gaussian smearing of 0.01 eV and a dipole correction. Each gas is one molecule in a box, at the same cutoff. The PAW datasets are VASP's Cl_h, Ge_GW, Ge_d and H_GW, whose projectors are applied in real space on slabs. Of an element's two, the one with the d shell as valence is for its atoms in the bonds that the search named, those that leave, those bound to N, O or F before the step, and a gas's. Structures were converged on r²SCAN+rVV10's own forces, to 0.03 eV/Å unless a doubt says otherwise, by our optimiser, in which a learned potential only chooses the next point. Each energy is then a single point from a fresh start, with its total moment held at a whole number. Where a closed shell on a slab had orbitals that polarise easily, or a narrow gap, a start with opposed moments was tried too, and a triplet if that won, if the gap was narrow or, in r²SCAN+rVV10, if one atom had filled and empty levels close together. A molecule with a small gap was tried at other total moments. Other methods began from r²SCAN+rVV10's moments, and on a slab kept an open shell's total. The lowest state is given, and that search can miss a lower one. The values in HSE06-D3(BJ), rev-vdW-DF2 and RPBE are such single points on r²SCAN+rVV10's structures, and not those methods' own minima or saddles. RPBE has no dispersion term, so can put a state that dispersion binds, as it does a large adsorbed molecule, far too high. Short launches in RPBE start each run, seed its spins, and print the charges of r²SCAN+rVV10's orbitals, which they then hold still. Their energies and forces, of which VASP can warn, aren't used. HSE06's exact exchange is on VASP's coarser grid (PRECFOCK = Fast), which by an estimate puts about 1% of such cases off by 0.02 to 0.05 eV, or over 10% of a small value.", "search": "Paths were searched with the potential PET-MAD (PET-MAD-S 1.6, learned from r²SCAN without spin), with D3(BJ) added. From 2 choices of reacting atoms it relaxed 240 poses with the bonds half made, tried to climb from 3 of them to saddles, and drove the bonds from 78 other starts, and found 0 paths. A path, or another reaction altogether, may exist. Beside those counts, a second search from 22 new starts, with another learned potential, offered DFT no further path.", "zero_point_terms": "They are harmonic, from the vibrations of 12 atoms at and around the reacting bonds, with all the others held. DFT's are from central differences of 0.03 Å, which soften the turning of an X–H, so that a free H₂'s or HF's reads up to about 200i cm⁻¹. "}, "known_errors": ["Where 17 saddles from the same search were set against experiments, mostly for small molecules on silicon and metals, r²SCAN+rVV10's energy from the gas was off by 0.38 eV on average (70% of their mean size), and too low in 16. Against seven measured activation energies of eliminations from silanes, halodisilanes and germanes in the gas, r²SCAN+rVV10 with zero-point terms was off by 0.18 eV on average (8%), and missed our mark on the changes between like reactions (0.28 eV off, or about 100% of their mean size). On those molecules ωB97M-V (7%) and CCSD(T) (5%) met our marks. The highest step of one atom's removal didn't predict the measured activation energies of eight whole etches of Si and SiO₂, and missed our mark. Three of those, all by halogens or their atoms, had a stage for which no path to a stable product was found, and the other five were off by 0.8 eV on average (about 80%). These checks, and any counts of repeated searches, are from calculations in our DFT code, another code. The quickest 26 of 28 steps that were searched afresh in both codes had the same sort of outcome, though in one a search found only a part of the path. Their r²SCAN+rVV10 barriers and other energies differed by a mean 0.018 eV (under 2%), and by at most 0.05 eV but for two reaction energies (0.13 and 0.28 eV), whose searches probably found different products. The other 2 weren't compared.", "In a random 44 steps with a whole barrier, a harder search from another seed moved that by a mean 0.04 eV (3%), and lowered no highest saddle by over 0.05 eV, but in two it found only a barrier 0.3 or 0.5 eV (5 or 48%) higher. Of eight with a partial or stray path, it lowered one by 1.05 eV (75% of those barriers' mean). Of 11 with no barrier, it gave a saddle in one. ", "Energies are electronic ones, extrapolated to no smearing, with no zero-point, thermal or entropy terms and no spin–orbit coupling. They hold for this slab and coverage, and the slab's size wasn't varied for this case."], "reacting_bonds": {"mechanism_searched": "The reacting Ge atom gains Cl, and the Ge atom from which it parts gains H.", "where_the_product's_search_began": "directly", "bonds_to_form": ["Ge49–Cl85", "Ge57–H86"], "bonds_to_break": ["Cl85–H86", "Ge49–Ge57"]}, "outcome": "No path for this step was found, so the barrier is unknown. The search ended thus: “The search with the potential found no path.” The product is the lowest that a separate search with the potential found, relaxed by DFT.", "values": [{"quantity": "barrier", "definition": "No path was found.", "eV": null}, {"quantity": "reaction energy", "definition": "The energy of the surface after the step less that of the reactants apart. It's negative where the step releases energy.", "eV": {"r²SCAN+rVV10": 1.01, "HSE06-D3(BJ)": 1.02, "rev-vdW-DF2": 1.02, "RPBE": 1.66}, "agreement": "The slab's 3 methods with dispersion agree on the sign, and span 0.01 eV, or 1% of r²SCAN+rVV10's value. RPBE, without dispersion, has the same sign as r²SCAN+rVV10.", "zero_point_term_to_add_eV": {"r²SCAN+rVV10": 0.05}}], "states": {"about": "All of these are r²SCAN+rVV10's, unless a key names another method. An atom's number is its place in the cell, and a bonded neighbour is any atom within about 1.3 times the sum of the covalent radii, which at a saddle can be a mere contact. Energies count from the surface before the step, with any arriving gas far away. Stiff vibrations are the harmonic ones above 1300 cm⁻¹, of the atoms around the reacting bonds alone. A slab's gap and edges are those of the whole thin slab at its k-points, surface states and underside included, so they aren't the material's own. Those points omit Γ, so they can overstate even the slab's gap, and serve only to compare states. Where a molecule has no bound empty level, its LUMO is a state of its box. The dipole is the whole cell's, and is positive where its positive end is on top. Bader's charges are left out where their basins were doubtful, and on a slab with covalent bonds between like atoms, where their signs can mislead. Hirshfeld's are on another scale, and are usually several times smaller. ", "in_order": [{"state": "the surface before the step", "is": "a minimum", "lengths_Å": {"Ge49–Ge57": 2.43}, "stiff_vibrations_per_cm": [2049, 2051, 2076], "bonded_neighbours_Å": {"Ge49": "Cl84 2.21, Ge55 2.43, Ge57 2.43, Ge45 2.44", "Ge57": "H80 1.54, Ge51 2.43, Ge49 2.43, Ge40 2.44"}, "hirshfeld_charges_e": {"Ge49": 0.1, "Ge57": 0.05}, "gap_eV": {"r²SCAN+rVV10": 2.13, "HSE06-D3(BJ)": 2.47}, "band_edges_from_the_vacuum_eV": {"r²SCAN+rVV10": {"highest_filled": -5.2, "lowest_empty": -3.08}, "HSE06-D3(BJ)": {"highest_filled": -5.37, "lowest_empty": -2.9}}, "dipole_e_Å": -0.18}, {"state": "the arriving gas", "is": "a molecule of HCl", "lengths_Å": {"Cl85–H86": 1.28}, "stiff_vibrations_per_cm": [2979], "bonded_neighbours_Å": {"Cl85": "H86 1.28", "H86": "Cl85 1.28"}, "hirshfeld_charges_e": {"Cl85": -0.11, "H86": 0.11}, "homo_lumo_gap_eV": {"r²SCAN+rVV10": 7.79, "HSE06-D3(BJ)": 8.3}}, {"state": "the surface after the step", "is": "a minimum", "energy_eV": 1.01, "lengths_Å": {"Ge49–Cl85": 2.21, "Ge57–H86": 1.55, "Cl85–H86": 2.77, "Ge49–Ge57": 3.37}, "stiff_vibrations_per_cm": [1970, 2055, 2105, 2107], "bonded_neighbours_Å": {"Ge49": "Cl85 2.21, Cl84 2.23, Ge55 2.46, Ge45 2.54", "Ge57": "H80 1.53, H86 1.55, Ge40 2.39, Ge51 2.41", "Cl85": "Ge49 2.21", "H86": "Ge57 1.55"}, "hirshfeld_charges_e": {"Ge49": 0.21, "Ge57": 0.1, "Cl85": -0.12, "H86": -0.09}, "gap_eV": {"r²SCAN+rVV10": 1.73, "HSE06-D3(BJ)": 2.12}, "band_edges_from_the_vacuum_eV": {"r²SCAN+rVV10": {"highest_filled": -5.36, "lowest_empty": -3.63}, "HSE06-D3(BJ)": {"highest_filled": -5.54, "lowest_empty": -3.42}}, "dipole_e_Å": -0.33}]}, "structures": {"about": "Positions in Å of the reacting groups and the atoms that hold them, with the vacuum along +z. The minima and saddles are r²SCAN+rVV10's. The slab is periodic in its plane, so two bonded atoms may be printed a cell apart.", "the surface before the step": "Ge40 8.00 4.26 13.22; Ge45 5.99 -0.02 13.22; Ge49 5.99 1.49 15.14; Ge51 10.00 1.42 15.22; Ge55 3.97 2.83 15.20; Ge57 8.02 2.84 15.20; H80 7.99 3.72 16.47; Cl84 6.00 0.24 16.96", "the surface after the step": "Ge40 8.11 4.37 13.07; Ge45 5.94 -0.10 13.41; Ge49 5.52 1.05 15.64; Ge51 9.99 1.50 15.16; Ge55 3.88 2.87 15.31; Ge57 8.16 3.07 15.07; H80 7.99 3.90 16.34; Cl84 4.19 -0.08 17.02; Cl85 7.12 0.99 17.16; H86 6.80 2.38 14.78"}, "run_times": ["r²SCAN+rVV10 relaxation in VASP, with the learned potential PET-MAD choosing the steps (84 atoms): 675 s on 16 vCPUs (AMD EPYC).", "r²SCAN+rVV10 single point in VASP, after a rough start in RPBE, 3 runs (84 to 86 atoms): 383 to 438 s each on 32 vCPUs (AMD EPYC).", "search for the step's paths with the learned potential PET-MAD and D3(BJ), 2 runs (86 atoms): 2,534 to 3,677 s each on 16 vCPUs (AMD EPYC, Intel Xeon).", "starts for a second search with the learned potential PET-MAD and D3(BJ), 2 runs (86 atoms): 175 to 179 s each on 8 vCPUs (AMD EPYC).", "searches for saddles and their ends with a learned potential, and not DFT, 2 runs (86 atoms): 67 to 75 s each on one shared H100.", "search for the lowest product with the learned potential PET-MAD and D3(BJ) (86 atoms): 210 s on 16 vCPUs (AMD EPYC).", "r²SCAN+rVV10 relaxation in VASP, with the learned potential PET-MAD choosing the steps, 2 runs (84 to 86 atoms): 599 to 817 s each on 32 vCPUs (AMD EPYC).", "r²SCAN+rVV10 relaxation of a molecule in VASP, with the learned potential PET-MAD choosing the steps (2 atoms): 57 s on 8 vCPUs (AMD EPYC).", "r²SCAN+rVV10 single point of a molecule in VASP, after a rough start in RPBE (2 atoms): 91 s on 8 vCPUs (AMD EPYC).", "rev-vdW-DF2 single point of a molecule in VASP, after a rough start in RPBE (2 atoms): 48 s on 8 vCPUs (AMD EPYC).", "RPBE single point of a molecule in VASP, after a rough start in RPBE (2 atoms): 26 s on 8 vCPUs (AMD EPYC).", "HSE06-D3(BJ) single point of a molecule in VASP, after a rough start in RPBE (2 atoms): 37 s on 8 vCPUs (AMD EPYC).", "rev-vdW-DF2 single point in VASP, after a rough start in RPBE, 2 runs (84 to 86 atoms): 244 to 263 s each on 16 vCPUs (AMD EPYC, Intel Xeon).", "RPBE single point in VASP, after a rough start in RPBE, 2 runs (84 to 86 atoms): 160 to 275 s each on 16 vCPUs (AMD EPYC, Intel Xeon).", "HSE06-D3(BJ) single point in VASP, after a rough start in RPBE, 2 runs (84 to 86 atoms): 781 to 1,005 s each on 32 vCPUs (AMD EPYC, Intel Xeon).", "r²SCAN+rVV10 force constants by finite differences in VASP, 2 runs (84 to 86 atoms): 6,740 to 7,898 s each on 32 vCPUs (AMD EPYC).", "r²SCAN+rVV10 force constants by finite differences in VASP (2 atoms): 359 s on 8 vCPUs (AMD EPYC)."]}